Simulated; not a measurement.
{"formula": "RbCuIrBr6", "space_group": "C2", "property": "magnetic ground state among collinear orders", "method": {"name": "r²SCAN+rVV10", "program": "dft", "known_error": "On insulators without a U in our tests, it told rightly whether a magnet has a net moment or is an antiferromagnet in 124 of 135, missed measured ordered moments by 0.4 μB on average, and gave an order to 9 of 22 that really have none. Its competing phases and elements may have used any of our builds. Put on one zero, their energies agreed within 0.13 meV per atom in nine of ten, but about one magnetic run in fifty ended in another state."}, "notes": ["The moments are spins alone, and a site's is that within a sphere whose radius is about 0.4 of its atom's shortest bond.", "A label such as Br1 counts that element's sites, in the structure's order.", "The values with spin–orbit coupling rest on a further run, with no atom moved and the spins started along c. All the others leave it out.", "r²SCAN binds monovalent Cu in halides too weakly against divalent Cu and the metal, by 0.3 to 0.5 eV for each Cu atom in our tests against measurement. So it makes the real CuCl, CuBr and CuI unstable, and halides with less Cu too stable.", "Without a U, the gap in r²SCAN+rVV10 of a compound with moments on an open d shell can be several times too narrow."], "caution": "Some of these results are doubtful; see the notes after them.", "values": {"magnetic_order": "ferromagnetic", "kind_of_order_is_decided_in_this_method": false, "net_moment_μB_per_formula_unit": 1.0, "magnetisation_T": 0.041, "site_moments_μB": {"Cu": 0.48, "Ir": 0.09, "Br1": 0.04, "Br2": 0.08}, "with_spin_orbit": {"sizes_of_spin_moments_μB": {"Cu": 0.47}, "net_spin_moment_μB_per_formula_unit": 0.96}, "without_it_on_the_same_k_points": {"sizes_of_spin_moments_μB": {"Cu": 0.48}, "net_spin_moment_μB_per_formula_unit": 1.0}, "list_of_orders_from_another_structure_or_filling": [{"order": "parallel spins", "energy_meV_per_magnetic_atom": 0}, {"order": "spins opposed in none of the Cu–Cu pairs at 6.45 Å, none at 6.56 Å and all at 7.66 Å", "energy_meV_per_magnetic_atom": 0.1}, {"order": "spins opposed in all of the Cu–Cu pairs at 6.45 Å, half at 6.56 Å and all at 7.66 Å", "energy_meV_per_magnetic_atom": 1.3}, {"order": "spins opposed in all of the Cu–Cu pairs at 6.45 Å, half at 6.56 Å and none at 7.66 Å", "energy_meV_per_magnetic_atom": 1.4}]}, "structure": {"cell": {"a": 6.455, "b": 11.427, "c": 7.662, "beta": 90.56}, "sites": [["Rb", "2a", 0, 0, 0], ["Cu", "2b", 0, 0.3384, 0.5], ["Ir", "2b", 0, 0.6764, 0.5], ["Br", "4c", 0.1453, 0.5192, 0.3175], ["Br", "4c", 0.1824, 0.8282, 0.3254], ["Br", "4c", 0.1926, 0.1877, 0.2999]], "relaxed_in": "r²SCAN+rVV10", "starting_structure": "a calculated one from the Alexandria database"}, "ground_state": {"method": "r²SCAN+rVV10", "program": "dft", "energy_above_hull_meV_per_atom": 66}, "notes_on_the_results": {"notes": ["By their coarse meshes of k-points, the list's energies can be several meV off.", "The runs in the list of orders had another structure, spin state or filling of the orbitals than the ground state, so their energies don't measure the coupling of its spins.", "The crystal's relaxation began in space group P312 with 9 atoms in the primitive cell, and didn't keep that symmetry.", "The magnetic order is undecided, since the lowest states are too close to rank with confidence. One of them has opposed spins and no net moment, and the values are for another.", "This is the lowest state found from 18 collinear starts. The list's distances and energies, per Cu, are from rougher runs with fewer k-points, on one structure close to the final one. With the two compared states relaxed and with the full k-points, the best other state lies 0.1 meV per Cu higher. In the rougher runs, an opposed order at +1.4 meV per Cu has a gap in r²SCAN+rVV10 that is 0.08 eV wider than parallel spins'. The list leaves out further states, from +2.0 up.", "The starting structure's symmetry leaves electrons in a partly filled degenerate level, so strains that split it were tried too, and led to this state.", "Parallel spins gain 86 meV per Cu on leaving the crystal's symmetry, under which the electrons share a degenerate level's orbitals equally. That comes from filling some of those orbitals rather than others, together with the distortion, and mostly from the filling if the atoms hardly move."]}}